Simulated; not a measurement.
{"formula": "PdZn", "space_group": "P4/mmm", "property": "surface energy and work function", "of": {"face": "(0 0 1)", "terminations": ["Pd, with Zn at 1.67 Å beneath it as cut", "Zn, with Pd at 1.67 Å beneath it as cut"]}, "method": {"name": "r²SCAN on a slab", "program": "dft", "known_error": "In our r²SCAN tests, work functions were 0.2 eV too low on average and up to 0.7 (37 faces of 16 crystals), and five elements' mean surface energies within 21% of measurement; compounds' are untested."}, "notes": ["The surface stress is rough: in our test on one face of a metal, it went from 0.8 to 1.9 N/m with the mesh and the thickness.", "The cut breaks 48.1 Pd–Zn (2.64 Å) bonds per nm², for the two new faces together.", "The slab's two sides differ, so its energy and stress are their means, and any pair of numbers is in the order of the terminations.", "The slab is bare and stoichiometric. A learned potential (PET-OMat) chose its cut and starting positions, from which r²SCAN relaxed it, with its middle held. A reconstruction may have been missed, and no other thickness was tried."], "caution": "The crystal's structure or ground state is in some doubt; see the notes after the results.", "values": {"mean_surface_energy_J_per_m2": 1.77, "work_function_eV": [4.79, 3.8], "mean_tensile_surface_stress_averaged_over_directions_N_per_m": 1.3, "outer_atoms_move_out_from_slab_middle_A": [{"Pd": -0.12}, {"Zn": -0.02}]}, "structure": {"cell": {"a": 2.885, "c": 3.346}, "sites": [["Pd", "1a", 0, 0, 0], ["Zn", "1d", 0.5, 0.5, 0.5]], "relaxed_in": "r²SCAN", "starting_structure": "a measured one from the Crystallography Open Database", "slab": {"atoms": 10, "thickness_A": 16.7, "surface_cell": {"a": 2.88, "b": 2.88, "gamma": 90.0}}}, "ground_state": {"method": "r²SCAN", "program": "dft", "energy_above_hull_meV_per_atom": 0, "magnetic_order": "none"}, "notes_on_the_results": {"notes": ["Another cut of this face gives 1.68 J/m².", "The remaining notes are on the crystal's structure and ground state.", "Learned potentials relaxed some other structures of this formula and put them higher, and DFT didn't calculate them, so one may still be lower."]}, "run_times": {"this_property": ["The learned potential PET-OMat, first guess at the structure, which DFT may not use (2 atoms): 10 s on 4 vCPUs (AMD EPYC).", "The learned potential PET-OMat, screening and relaxations of candidate slabs, 3 runs (at most 112 atoms): from 19 s (1 face) to 49 s (12 faces) on 16 vCPUs, summing to 90 s.", "r²SCAN relaxation in a fixed cell, 6 runs (cell with vacuum): from 8 s (10 atoms, 169 k-points, 4 steps) to 22 s (20 atoms, 78 k-points, 4 steps) on 16 vCPUs (AMD EPYC), summing to 96 s.", "r²SCAN single point, 4 runs (cell with vacuum): from 13 s (14 atoms, 247 k-points) to 34 s (20 atoms, 190 k-points) on 16 vCPUs (AMD EPYC), summing to 1.7 min.", "r²SCAN single point, 7 runs: from 10 s (2 atoms, 7,220 k-points) to 39 s (10 atoms, 323 k-points, cell with vacuum) on 4 vCPUs (AMD EPYC), summing to 2.5 min.", "Together these used 87 vCPU-minutes.", "These runs were for 6 cuts of its faces together."]}}